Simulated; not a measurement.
{"material": "amorphous Ge₂₈Sb₁₃Te₅₃Se₆", "family": "selector and phase-change alloys", "design": {"base": "Te", "second": "Se", "second_percent": 6, "third": "Sb", "third_percent": 13, "fourth": "Ge", "fourth_percent": 28}, "nominal_atomic_percent": {"Ge": 28.0, "Sb": 13.0, "Se": 6.0, "Te": 53.0}, "method": "One cell of this glass, which learned potentials quenched from the melt and DFT then relaxed. One cell's values scatter about the glass's. The melts were cooled under a load, which was chosen to bring six trial glasses near their measured densities. So fast a quench leaves more disorder than a real glass has, and the composition may really crystallise or unmix. VASP then calculated the cells in r²SCAN+rVV10 at one k-point, without spin. A cell counts as relaxed if no force is over 0.15 eV/Å. A learned potential proposes how the ions follow a strain or a field, and directions in which it slides are pinned. That can leave one cell's modulus a fifth too high. The moduli are Voigt's averages, an upper bound. Neighbours are counted within 0.4 Å of the sum of their covalent radii but not across four-membered rings, and their means are over the atoms. The mean bond length averages each kind of bond's median. The formation energy is from the elements' crystals and molecules, whose runs had their own cutoff and k-meshes, with no correction. The electrons' responses are plain r²SCAN's. The spectrum is of independent electrons on a finer mesh, with the empty bands raised by HSE06's shift. Tauc's line is fitted where α is 100,000 to 400,000 per cm. The index is at 1550 nm, from that spectrum alone. The index leaves out the defects' absorption, below the Tauc gap or under 0.25 eV in r²SCAN. A nearly gapless cell's index can be a fifth from the others'.", "check_against_measurements": {"summary": "Against measurements on chalcogenide films and glasses, this method's mean error, and its root-mean-square error in a change, were: density 3% low and 4% (32 cases, and 1 with no value); Young's modulus 14% low and 20% (32 cases); index 7% high and 11% (18 cases); dielectric constant κ 4% high and 24% (8 cases, and 2 with no value); Tauc gap 22% low and 29% (27 cases). Over amorphous materials of all sorts, they were 1% high and 2% for 50 bond lengths, and 1% high and 13% for 53 coordination numbers. Between like materials the Tauc gap did no better than predicting no change. There were too few cases to judge dielectric constant κ. No formation energy or thermal conductivity was compared.", "properties": {"density": {"bar": "met", "least_change_taken_as_resolved": "10%"}, "Young's modulus": {"bar": "missed, with an error in a change of 20%, against a bar of 13% and 44% for predicting no change", "least_change_taken_as_resolved": "22%"}, "refractive index": {"bar": "missed, with an error in a change of 11%, against a bar of 3.5% and 22% for predicting no change", "least_change_taken_as_resolved": "13%"}, "mean bond length": {"bar": "missed, with an error in a change of 2.7% among films, against a bar of 2% and 22% for predicting no change", "least_change_taken_as_resolved": "4%"}, "mean coordination number": {"bar": "missed, with an error in a change of 13% (15% among films), against a bar of 10% and 69% for predicting no change", "least_change_taken_as_resolved": "17%"}}, "failed": {"Tauc gap, between like materials": "an error in a change of 29%, against a bar of 9% and 24% for predicting no change"}}, "doubts": ["Its gap in r²SCAN is under 0.25 eV on the spectrum's finer mesh, and defect levels often inflate such a cell's ε∞, which here is 17.3."], "atoms_in_the_cell": {"Ge": 27, "Sb": 12, "Se": 6, "Te": 51}, "density_g_per_cm3": 5.47, "youngs_modulus_gpa": 23.339, "mean_coordination": 2.75, "mean_bond_length_angstrom": 2.737, "formation_energy_ev_per_atom": 0.01, "refractive_index": 4.401, "tauc_gap_ev": 0.645, "bulk_modulus_gpa": 16.713, "shear_modulus_gpa": 9.208, "electronic_dielectric_constant": 17.31, "hse06_gap_between_levels_at_gamma_ev": 0.577, "failures": [], "structure_from_the_learned_potential": {"cubic_cell_side_angstrom": 14.524, "positions_angstrom": {"Ge": [[11.488, 4.206, 13.683], [5.516, 5.025, 8.87], [14.13, 9.342, 7.73], [4.727, 1.293, 12.162], [13.74, 12.673, 5.726], [1.922, 10.918, 2.311], [9.024, 7.757, 4.57], [10.123, 6.226, 12.939], [2.526, 5.353, 6.594], [7.445, 10.956, 14.103], [0.571, 8.669, 14.107], [11.964, 5.469, 5.556], [12.497, 0.888, 2.675], [10.032, 4.682, 2.794], [10.959, 13.102, 0.927], [13.771, 0.329, 8.3], [4.491, 13.612, 4.468], [12.226, 10.676, 13.16], [7.26, 2.741, 9.238], [5.16, 13.16, 0.739], [6.647, 3.102, 5.794], [3.954, 2.2, 3.168], [1.156, 1.737, 11.065], [14.373, 12.205, 1.263], [8.216, 7.257, 0.716], [9.856, 9.276, 8.868], [8.946, 3.838, 6.427]], "Sb": [[5.659, 10.105, 3.194], [6.227, 11.849, 10.846], [0.448, 3.065, 1.896], [7.778, 11.99, 6.225], [13.257, 7.408, 10.576], [0.273, 2.075, 5.282], [2.593, 13.205, 9.71], [3.985, 8.804, 8.173], [5.942, 4.334, 14.403], [8.839, 1.65, 13.184], [6.607, 7.587, 11.716], [1.884, 4.562, 13.186]], "Se": [[14.102, 14.491, 10.637], [10.474, 3.092, 1.059], [9.499, 6.193, 6.558], [9.613, 2.906, 8.464], [10.259, 14.285, 2.835], [14.055, 13.581, 3.525]], "Te": [[14.106, 10.178, 5.261], [6.24, 1.123, 7.35], [7.4, 0.657, 10.906], [1.264, 13.74, 6.954], [12.407, 10.134, 9.673], [4.939, 12.38, 8.35], [7.213, 7.078, 9.049], [3.089, 2.153, 5.621], [8.411, 9.695, 1.864], [2.788, 7.856, 5.576], [1.61, 9.993, 9.243], [0.04, 4.677, 4.229], [0.454, 11.11, 13.156], [1.935, 1.371, 13.493], [4.017, 13.086, 12.31], [6.551, 2.156, 3.36], [3.023, 6.323, 9.166], [13.816, 2.894, 7.792], [3.151, 4.258, 1.794], [10.291, 11.544, 4.919], [9.296, 12.923, 13.478], [10.785, 9.198, 6.304], [11.586, 2.156, 12.112], [8.721, 9.431, 12.231], [4.607, 7.324, 3.031], [5.365, 5.342, 6.133], [7.62, 5.692, 2.915], [3.14, 1.501, 9.394], [8.835, 11.765, 8.846], [6.746, 12.912, 3.022], [8.116, 4.413, 12.38], [6.087, 1.341, 0.074], [11.763, 13.522, 7.161], [10.916, 5.988, 10.329], [3.91, 10.62, 0.639], [6.766, 9.392, 5.871], [11.533, 6.797, 3.158], [3.203, 11.211, 4.682], [5.552, 7.421, 0.294], [10.67, 2.936, 4.683], [2.229, 7.392, 12.655], [4.54, 4.391, 11.952], [4.598, 9.559, 11.281], [13.792, 5.057, 0.297], [13.072, 14.46, 0.081], [0.36, 4.191, 10.839], [12.053, 10.763, 1.454], [0.751, 8.505, 2.171], [12.597, 7.994, 13.484], [13.847, 6.782, 7.53], [3.081, 14.414, 2.226]]}}, "structure_relaxed_by_dft": {"cubic_cell_side_angstrom": 14.672, "positions_angstrom": {"Ge": [[11.713, 4.448, 13.891], [5.485, 5.059, 8.936], [14.193, 9.445, 7.764], [5.468, 1.23, 11.964], [13.888, 12.87, 5.81], [1.957, 11.044, 2.261], [9.052, 7.602, 4.676], [10.206, 6.359, 12.977], [2.6, 5.43, 6.71], [7.441, 10.919, 14.531], [0.568, 8.839, 14.165], [12.086, 5.327, 5.746], [12.615, 0.887, 2.754], [10.224, 4.617, 2.838], [11.046, 13.206, 1.042], [13.843, 0.435, 8.35], [4.663, 13.783, 4.336], [12.455, 10.996, 13.341], [7.578, 2.794, 9.527], [5.38, 13.117, 0.687], [6.577, 3.118, 5.977], [3.873, 2.204, 3.153], [0.984, 1.832, 11.221], [14.613, 12.471, 1.311], [8.496, 7.26, 0.77], [9.863, 9.113, 8.964], [8.972, 3.727, 6.443]], "Sb": [[5.718, 10.095, 3.27], [6.392, 11.9, 10.819], [0.289, 3.153, 1.784], [7.806, 12.155, 6.218], [13.373, 7.457, 10.613], [0.229, 2.098, 5.314], [2.724, 13.476, 10.019], [3.811, 8.987, 8.008], [5.867, 4.299, 14.612], [9.16, 1.72, 13.39], [6.488, 7.68, 11.815], [1.905, 4.666, 13.298]], "Se": [[14.013, 0.122, 10.702], [10.889, 3.139, 1.092], [9.546, 6.058, 6.678], [9.794, 2.719, 8.39], [10.381, 14.387, 2.972], [14.301, 13.78, 3.609]], "Te": [[14.075, 10.358, 5.294], [6.177, 1.226, 7.673], [8.115, 0.526, 10.984], [1.213, 13.928, 7.132], [12.451, 10.146, 9.708], [4.955, 12.68, 8.466], [7.368, 6.996, 9.264], [3.061, 2.12, 5.614], [8.514, 9.641, 2.09], [2.626, 7.875, 5.556], [1.527, 10.203, 9.209], [14.649, 4.69, 4.239], [0.564, 11.35, 13.328], [1.655, 1.472, 13.681], [4.33, 13.44, 12.436], [6.449, 2.054, 3.56], [3.114, 6.5, 9.229], [14.028, 3.01, 7.808], [3.038, 4.278, 1.758], [10.363, 11.619, 5.037], [9.302, 12.844, 13.838], [10.734, 9.174, 6.351], [11.87, 2.324, 12.358], [8.579, 9.554, 12.418], [4.653, 7.378, 2.906], [5.4, 5.458, 6.174], [7.798, 5.502, 2.764], [2.983, 1.598, 9.542], [8.796, 11.626, 8.853], [6.918, 12.901, 2.999], [8.235, 4.416, 12.708], [6.244, 1.372, 14.577], [11.848, 13.828, 7.149], [11.064, 5.988, 10.369], [3.845, 10.742, 0.548], [6.721, 9.57, 5.94], [11.58, 6.812, 3.407], [3.078, 11.468, 4.591], [5.822, 7.459, 0.316], [10.735, 2.843, 4.711], [2.37, 7.524, 12.927], [4.552, 4.476, 12.106], [4.59, 9.715, 11.156], [13.961, 5.363, 0.392], [13.137, 14.596, 0.098], [0.378, 4.364, 10.913], [12.371, 10.939, 1.501], [0.673, 8.73, 2.121], [12.698, 8.25, 13.522], [13.913, 6.868, 7.585], [3.252, 14.504, 2.09]]}}, "run_times": ["melt and quench on a learned NEP in LAMMPS, and an anneal on PET-MAD-S 1.6, 6 runs (96 to 104 atoms): 714 to 967 s each on 4 vCPUs (Intel Xeon).", "r²SCAN+rVV10 relaxation in VASP, 5 runs (96 to 104 atoms): 470 to 1,080 s each on 16 vCPUs (AMD EPYC, Intel Xeon).", "r²SCAN response to a field in VASP, with no result, 2 runs: 61 to 4,702 s each on 16 vCPUs (Intel Xeon).", "r²SCAN+rVV10 elastic constants in VASP, 5 runs (96 to 104 atoms): 751 to 1,407 s each on 16 vCPUs (Intel Xeon).", "HSE06 levels in VASP, 3 runs (96 to 104 atoms): 203 to 244 s each on 16 vCPUs (AMD EPYC, Intel Xeon).", "r²SCAN optical spectrum in VASP, 3 runs (96 to 104 atoms): 521 to 860 s each on 16 vCPUs (AMD EPYC, Intel Xeon).", "r²SCAN response to a field in VASP (96 atoms): 3,188 s on 16 vCPUs (AMD EPYC).", "r²SCAN+rVV10 force constants in VASP (96 atoms): 659 s on 16 vCPUs (AMD EPYC)."]}